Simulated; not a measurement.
{"material": "amorphous SiO₂/largely crystalline HfO₂ with an oxide layer of 75% Sn and 25% Mo", "family": "dipole layers between amorphous silica and largely crystalline hafnia", "design": {"dopant": "Sn", "codopant": "Mo", "share": 25}, "added_cations_1e14_per_cm2": {"Mo": 1.81, "Sn": 5.44}, "method": "Learned potentials made this structure. NEP89 quenched the two films, and PET-MAD relaxed them, and then, with every mass set to 25 u, melted the middle of the stack at 5000 K, held it at 3200 K for 4.5 ps, cooled it to 1400 K in 9 ps and then to 100 K, and relaxed it. r²SCAN at 500 eV (PAW, Γ point, dipole correction) then relaxed it for up to 12 steps, towards 0.12 eV/Å. Atoms tagged 0 stayed where the potentials put them, and those tagged 2 moved as one body. The undoped stacks' and crystalline oxides' values were calculated beforehand in the DFT code, with the same PAW files. A threshold shift is the vacuum step of a blank, which is the same stack with a layer of HfO₂, less this stack's.", "check_against_measurements": "This method missed its check: for six elements, differences between mean shifts were 0.32 V off, where 0.25 was allowed and predicting no change gives 0.44. That supports a large change's direction, and not its size. The other quantities are unchecked. No measured shift was compared for Mo. No measured shift was compared for Sn.", "limits": "There is no silicon channel, gate metal or fixed charge, and the layer was put at the interface by hand. The potentials have no explicit long-range electrostatics. PET-MAD's energies favour large dipoles more than r²SCAN's do, so it probably exaggerates differences between layers. The slab's free faces can set its gap. The melt's height is fixed by an assumed volume for each oxide, which the added thickness mostly repeats.", "note": "This is one small glass. Its step scatters from glass to glass by 0.6 to 1.2 V, depending on the layer, so only the mean of many is a prediction. A state's shares are as the DFT code divides it among the atoms, and another division would give other shares.", "zero_of_the_shifts": "The blank only adds HfO₂ to HfO₂, which should shift nothing, yet its vacuum step lies 0.26 ± 0.05 V from that of the stack with no layer, for an unknown cause. So the zero of these shifts is unsure by about that much, and those from the blank were mostly more negative than the measured ones. This layer's mean shift is negative from the blank and positive from the stack with no layer, so the calculation doesn't show which way it moves a threshold.", "threshold_shift_of_all_cells_V": {"mean": -0.128, "standard_error": 0.074, "cells": 120, "mean_from_the_stack_with_no_layer": 0.146}, "r2SCAN": {"vacuum_step_hafnia_less_silica_eV": -2.575, "slab_gap_eV": 1.435, "highest_filled_state_shares": {"O": 0.96, "Si": 0.03, "Hf": 0.0, "Sn": 0.0, "Mo": 0.0}, "lowest_empty_state_shares": {"O": 0.37, "Si": 0.0, "Hf": 0.04, "Sn": 0.02, "Mo": 0.57}, "threshold_shift_V": 0.746, "largest_force_left_eV_per_angstrom": 0.088, "dopants": {"Mo": {"effective_coordination_number": 4.68, "oxygen_bond_angstrom": 1.826, "share_of_its_oxygens_on_Si": 0.1, "share_of_its_oxygens_on_Hf": 0.6}, "Sn": {"effective_coordination_number": 4.93, "oxygen_bond_angstrom": 2.028, "share_of_its_oxygens_on_Si": 0.44, "share_of_its_oxygens_on_Hf": 0.48}}, "Si_O_Si_bridges": 40, "oxygens_on_one_Si": 16, "O_O_bonds": 0}, "structure_from_the_learned_potentials": {"cell_angstrom": [10.5, 10.5, 29.0], "elements": "O O Si O O Si O O O O Si Si O Si O O Si Si Si O Si O O O Si Si O O O O Si Si O O O O Si O O O O O Si O Si Si O Si O O O O Si O O O O O O O O Si O Si Si Si O O Si O O O O O Hf O O O O O O Hf Hf Hf Hf O Hf Hf O O O O O O O Hf O Hf O O O O O O Hf O Hf Hf O O Hf O Hf O O O O O Hf Hf Hf O O Hf O O O Hf O O O Hf Hf O O Hf O O O O Hf Hf O O O O O O O O O Sn O O Sn Sn O O Mo Sn Mo Sn O Sn O O O O O O", "tags": "10011100110111100111001010010100011010000001010000110001011001111111010121122121211112211111222221211221122211222122111111112222111221221211222211111111111111111111111111", "positions_angstrom": [[9.935, 5.893, 13.087], [4.109, 6.675, 7.141], [1.584, 4.051, 7.664], [8.896, 7.057, 10.831], [6.234, 7.067, 10.707], [2.648, 5.673, 10.154], [2.352, 7.379, 5.388], [8.678, 5.124, 7.281], [4.075, 1.964, 9.875], [8.747, 3.494, 9.357], [1.629, 8.667, 6.108], [9.203, 4.484, 13.222], [1.282, 3.869, 18.296], [2.01, 8.496, 9.307], [7.536, 8.547, 12.496], [1.655, 8.47, 7.734], [7.398, 9.168, 8.197], [8.929, 7.63, 16.44], [7.59, 7.984, 10.944], [10.159, 3.504, 14.119], [3.836, 0.393, 5.966], [2.869, 3.189, 7.196], [3.733, 6.54, 16.304], [0.127, 3.354, 7.5], [9.925, 2.293, 15.142], [7.943, 5.652, 5.917], [7.91, 9.407, 5.097], [0.761, 8.443, 10.295], [6.96, 10.434, 7.277], [2.907, 7.16, 9.517], [5.672, 6.67, 7.56], [6.789, 10.482, 5.656], [5.194, 10.15, 5.416], [2.808, 9.91, 9.566], [5.504, 8.203, 14.159], [5.534, 3.272, 6.322], [6.266, 4.592, 14.456], [0.074, 8.82, 5.62], [6.182, 8.06, 8.256], [6.534, 6.389, 6.229], [7.602, 4.289, 5.045], [2.514, 9.981, 5.714], [3.943, 3.288, 5.966], [5.34, 0.006, 9.999], [9.007, 8.393, 5.823], [7.053, 8.661, 14.055], [3.984, 0.674, 7.571], [2.973, 6.073, 6.135], [8.116, 2.613, 6.948], [3.692, 1.853, 5.212], [6.943, 2.037, 10.545], [1.925, 4.544, 9.201], [9.042, 3.619, 7.795], [3.614, 4.779, 5.312], [7.008, 1.477, 5.012], [4.185, 5.242, 10.546], [8.846, 6.849, 5.27], [1.683, 5.864, 11.43], [8.85, 3.572, 11.909], [8.65, 8.45, 7.421], [5.913, 5.393, 8.529], [3.968, 0.454, 9.169], [7.215, 10.201, 14.507], [7.825, 3.405, 10.674], [5.429, 1.492, 10.741], [5.727, 5.607, 10.176], [7.785, 4.689, 13.997], [6.706, 4.538, 10.857], [7.038, 2.917, 5.782], [7.733, 9.196, 9.805], [1.665, 5.462, 6.886], [5.183, 5.227, 13.402], [0.441, 5.848, 23.982], [1.412, 2.254, 20.136], [6.678, 1.317, 15.432], [8.082, 7.589, 21.973], [5.361, 0.594, 22.168], [10.265, 0.846, 14.41], [8.126, 2.338, 23.928], [6.143, 1.339, 17.299], [0.436, 2.348, 23.987], [3.587, 0.199, 16.557], [2.356, 7.424, 19.962], [10.465, 5.555, 18.301], [2.63, 4.159, 19.9], [0.434, 9.351, 23.988], [6.834, 4.089, 23.555], [7.775, 7.475, 19.814], [9.093, 6.109, 16.926], [0.944, 7.526, 18.296], [1.219, 0.481, 18.256], [1.197, 5.534, 16.453], [8.082, 4.087, 21.97], [8.126, 9.334, 23.934], [5.361, 4.094, 22.165], [1.584, 7.599, 23.559], [0.111, 0.596, 22.171], [2.491, 0.528, 19.919], [2.832, 7.605, 21.972], [3.967, 2.453, 20.21], [6.666, 2.235, 19.825], [8.082, 0.586, 21.975], [5.361, 7.597, 22.167], [5.158, 9.388, 16.996], [5.055, 2.535, 18.444], [0.109, 7.599, 22.172], [4.246, 2.345, 22.454], [6.832, 7.59, 23.558], [1.383, 9.293, 20.109], [3.98, 9.278, 20.378], [1.582, 0.599, 23.562], [8.131, 5.833, 23.928], [9.497, 2.343, 22.457], [6.272, 4.19, 18.278], [5.685, 2.342, 23.982], [2.877, 9.35, 23.933], [3.334, 2.178, 17.015], [9.217, 2.215, 20.354], [7.699, 4.097, 19.813], [10.441, 9.35, 18.554], [10.5, 2.222, 18.642], [5.095, 1.686, 12.304], [9.17, 0.61, 18.319], [7.913, 0.628, 19.875], [2.832, 4.097, 21.969], [2.882, 5.849, 23.923], [2.879, 2.352, 23.931], [9.499, 5.843, 22.456], [5.799, 3.016, 14.622], [10.364, 8.359, 16.109], [3.807, 5.843, 20.355], [9.495, 9.346, 22.46], [6.83, 0.589, 23.559], [6.814, 5.81, 20.266], [5.688, 5.843, 23.979], [4.249, 5.846, 22.451], [9.27, 6.104, 19.99], [0.111, 4.094, 22.171], [1.301, 5.699, 20.019], [9.225, 3.894, 18.485], [1.586, 4.096, 23.557], [4.244, 9.346, 22.458], [5.684, 9.342, 23.986], [2.832, 0.603, 21.976], [2.384, 0.814, 13.316], [3.661, 7.769, 18.463], [6.015, 5.469, 15.795], [8.418, 2.201, 15.651], [2.859, 3.634, 14.541], [4.61, 0.759, 14.962], [3.76, 4.354, 18.071], [3.923, 2.184, 13.753], [6.577, 9.465, 19.692], [6.105, 7.361, 18.418], [4.298, 6.698, 14.365], [5.154, 5.771, 17.587], [9.188, 9.312, 20.274], [8.621, 8.34, 17.945], [5.018, 8.978, 18.72], [1.71, 7.441, 15.97], [0.736, 0.117, 13.024], [0.176, 7.131, 11.702], [0.168, 0.777, 11.599], [2.178, 3.752, 16.417], [2.423, 7.182, 14.11], [2.353, 9.303, 16.187], [0.484, 8.844, 12.965], [7.912, 7.825, 15.195], [0.46, 2.493, 16.392], [4.064, 0.348, 18.591]]}, "structure_after_r2SCAN": {"cell_angstrom": [10.5, 10.5, 29.0], "elements": "O O Si O O Si O O O O Si Si O Si O O Si Si Si O Si O O O Si Si O O O O Si Si O O O O Si O O O O O Si O Si Si O Si O O O O Si O O O O O O O O Si O Si Si Si O O Si O O O O O Hf O O O O O O Hf Hf Hf Hf O Hf Hf O O O O O O O Hf O Hf O O O O O O Hf O Hf Hf O O Hf O Hf O O O O O Hf Hf Hf O O Hf O O O Hf O O O Hf Hf O O Hf O O O O Hf Hf O O O O O O O O O Sn O O Sn Sn O O Mo Sn Mo Sn O Sn O O O O O O", "tags": "10011100110111100111001010010100011010000001010000110001011001111111010121122121211112211111222221211221122211222122111111112222111221221211222211111111111111111111111111", "positions_angstrom": [[9.823, 5.799, 13.058], [4.109, 6.675, 7.141], [1.584, 4.051, 7.664], [8.901, 6.93, 10.716], [6.234, 6.977, 10.682], [2.648, 5.633, 10.148], [2.352, 7.379, 5.388], [8.678, 5.124, 7.281], [4.099, 1.873, 9.906], [8.751, 3.485, 9.355], [1.629, 8.667, 6.108], [9.059, 4.404, 13.203], [0.998, 3.359, 18.155], [2.017, 8.451, 9.299], [7.535, 8.366, 12.437], [1.655, 8.47, 7.734], [7.398, 9.168, 8.197], [8.721, 7.208, 16.298], [7.603, 7.871, 10.869], [9.937, 3.465, 14.216], [3.836, 0.393, 5.966], [2.869, 3.189, 7.196], [3.582, 6.178, 16.037], [0.127, 3.354, 7.5], [9.689, 2.089, 14.993], [7.943, 5.652, 5.917], [7.91, 9.407, 5.097], [0.799, 8.374, 10.33], [6.96, 10.434, 7.277], [2.91, 7.111, 9.508], [5.672, 6.67, 7.56], [6.789, 10.482, 5.656], [5.194, 10.15, 5.416], [2.82, 9.857, 9.581], [5.346, 7.96, 13.943], [5.534, 3.272, 6.322], [6.076, 4.379, 14.366], [0.074, 8.82, 5.62], [6.182, 8.06, 8.256], [6.534, 6.389, 6.229], [7.602, 4.289, 5.045], [2.514, 9.981, 5.714], [3.943, 3.288, 5.966], [5.383, -0.091, 9.877], [9.007, 8.393, 5.823], [6.918, 8.382, 13.936], [3.984, 0.674, 7.571], [2.973, 6.073, 6.135], [8.116, 2.613, 6.948], [3.692, 1.853, 5.212], [6.986, 1.926, 10.509], [1.915, 4.515, 9.208], [9.042, 3.619, 7.795], [3.614, 4.779, 5.312], [7.008, 1.477, 5.012], [4.174, 5.193, 10.551], [8.846, 6.849, 5.27], [1.695, 5.808, 11.444], [8.836, 3.446, 11.895], [8.65, 8.45, 7.421], [5.913, 5.393, 8.529], [3.971, 0.391, 9.146], [7.057, 9.903, 14.446], [7.818, 3.32, 10.648], [5.486, 1.351, 10.677], [5.718, 5.527, 10.16], [7.563, 4.563, 13.819], [6.662, 4.418, 10.835], [7.038, 2.917, 5.782], [7.758, 9.142, 9.807], [1.665, 5.462, 6.886], [4.959, 5.038, 13.366], [0.139, 5.279, 23.836], [1.115, 1.744, 19.998], [6.45, 1.07, 15.172], [7.779, 7.021, 21.827], [5.058, 0.025, 22.022], [10.058, 0.816, 14.018], [7.823, 1.769, 23.781], [5.685, 0.887, 16.956], [0.133, 1.78, 23.841], [3.587, -0.24, 16.355], [2.103, 6.897, 19.801], [10.209, 5.044, 18.115], [2.328, 3.635, 19.76], [0.132, 8.782, 23.842], [6.531, 3.52, 23.408], [7.498, 6.922, 19.688], [8.992, 5.665, 16.644], [0.742, 7.018, 18.142], [0.885, -0.014, 18.157], [1.096, 5.106, 16.378], [7.779, 3.518, 21.823], [7.823, 8.766, 23.787], [5.058, 3.525, 22.018], [1.281, 7.031, 23.413], [-0.192, 0.027, 22.025], [2.196, 0.018, 19.744], [2.529, 7.036, 21.826], [3.67, 1.92, 20.038], [6.387, 1.649, 19.576], [7.779, 0.017, 21.829], [5.058, 7.028, 22.02], [5.005, 8.832, 16.904], [4.771, 2.065, 18.289], [-0.194, 7.03, 22.026], [3.943, 1.776, 22.308], [6.529, 7.021, 23.412], [1.117, 8.76, 19.949], [3.676, 8.683, 20.226], [1.279, 0.03, 23.416], [7.828, 5.265, 23.782], [9.194, 1.774, 22.31], [5.947, 3.713, 18.187], [5.382, 1.773, 23.836], [2.574, 8.782, 23.786], [3.039, 1.638, 16.952], [8.918, 1.677, 20.203], [7.418, 3.561, 19.652], [10.169, 8.833, 18.39], [10.205, 1.709, 18.487], [5.155, 1.414, 12.256], [8.856, 0.084, 18.157], [7.65, 0.07, 19.729], [2.53, 3.528, 21.822], [2.58, 5.28, 23.777], [2.577, 1.783, 23.784], [9.196, 5.274, 22.31], [5.587, 2.801, 14.45], [10.156, 8.03, 16.114], [3.528, 5.272, 20.219], [9.192, 8.777, 22.313], [6.528, 0.02, 23.413], [6.569, 5.251, 20.198], [5.386, 5.274, 23.832], [3.946, 5.277, 22.304], [8.994, 5.568, 19.784], [-0.192, 3.525, 22.024], [1.022, 5.185, 19.871], [8.939, 3.391, 18.31], [1.284, 3.528, 23.411], [3.942, 8.777, 22.311], [5.381, 8.773, 23.839], [2.529, 0.034, 21.829], [2.19, 0.68, 12.838], [3.454, 7.148, 18.303], [5.999, 5.077, 15.812], [8.19, 1.913, 15.508], [2.65, 3.204, 14.438], [4.383, 0.427, 14.671], [3.467, 3.894, 17.851], [3.739, 1.886, 13.497], [6.291, 8.905, 19.581], [5.853, 6.807, 18.349], [4.011, 6.558, 14.11], [4.867, 5.325, 17.397], [8.906, 8.77, 20.135], [8.346, 7.787, 17.83], [4.748, 8.436, 18.617], [1.522, 7.057, 15.931], [0.504, 0.014, 12.667], [0.132, 7.014, 11.671], [-0.146, 0.55, 11.229], [1.965, 3.266, 16.297], [2.119, 7.007, 13.992], [2.266, 8.892, 16.166], [0.267, 8.753, 12.866], [7.73, 7.49, 15.061], [0.232, 2.046, 16.246], [3.832, -0.233, 18.475]]}, "run_times": ["melt and quench of 2 cells with the learned potential PET-MAD, 64 runs (170 atoms): 3,435 to 5,877 s each on 4 vCPUs (AMD EPYC, Intel Xeon).", "r²SCAN relaxation, 128 runs (170 atoms): 149 to 1,060 s each on 16 vCPUs (AMD EPYC, Intel Xeon).", "HSE06 single point, 3 runs (170 atoms): 478 to 799 s each on 16 vCPUs (AMD EPYC, Intel Xeon)."]}